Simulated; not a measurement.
{"formula": "Ag3Au12Sb", "space_group": "P4/mmm", "property": "optical response and colour of a metal", "method": {"name": "r²SCAN", "program": "dft", "known_error": "In our tests on 21 metals, its reflectance near 633 nm missed the measured one by 4 percentage points in the median, but by 19 to 28 in copper, TiN and AuAl₂, and in an earlier test by 38 in VN."}, "notes": ["The spectrum is that of independent particles, without local fields or spin–orbit coupling. The free electrons' damping isn't calculated, but taken as 0.1 eV. The transitions between bands are smeared by 0.1 eV, and their lifetimes, which would smooth peaks and dips, are left out.", "A reflectance is a flat surface's at normal incidence, and the colour is that of its mirror reflection in daylight. They and ε are means over polarisations. The film is free-standing and has that mean ε, and the sunlight is AM1.5G. The sphere is far smaller than the wavelength, and a value for a range is a mean over photon energy.", "r²SCAN puts the filled d bands of Au too high, so any transitions from them begin too low, in a true metal by some tenths of an eV.", "The lowest plasmon is taken as the first energy at which ε₁ rises through zero with an ε₂ under 2, or under 5 if that zero is sharp."], "structure": {"cell": {"a": 4.148, "c": 16.694}, "sites": [["Ag", "1a", 0, 0, 0], ["Ag", "2g", 0, 0, 0.2434], ["Au", "1c", 0.5, 0.5, 0], ["Au", "1d", 0.5, 0.5, 0.5], ["Au", "2h", 0.5, 0.5, 0.2428], ["Au", "4i", 0, 0.5, 0.1213], ["Au", "4i", 0, 0.5, 0.3655], ["Sb", "1b", 0, 0, 0.5]], "relaxed_in": "r²SCAN", "starting_structure": "a calculated one from the Alexandria database"}, "values": {"unscreened_plasma_energy_of_free_electrons_eV": 5.87, "least_unscreened_plasma_energy_over_polarisations_eV": 5.55, "polarisation_of_plasmon_and_onset": "none, as they are those of the mean ε", "lowest_plasmon_eV": null, "interband_onset_eV": null, "reflectance_percent": {"450 nm": 53, "550 nm": 63, "633 nm": 79, "650 nm": 81}, "permittivity_at_633_nm": {"ε1": -14, "ε2": 7.4}, "interband_ε2": {"0.5 eV": 158, "0.75 eV": 67, "1 eV": 30, "1.25 eV": 17, "1.5 eV": 14, "2 eV": 6.8, "3 eV": 8.5, "5 eV": 4.8}, "plasmonic_quality_−ε1/ε2_at_633_nm": 1.9, "colour_CIELAB": {"L*": 85, "a*": 7, "b*": 11, "C*": 13}, "sunlight_absorbed_by_an_opaque_piece_percent": 23, "daylight_through_a_10_nm_film_percent": 41, "width_of_hyperbolic_range_eV": 0.0, "absorption_of_a_small_sphere_in_water_um2_per_um3": {"400 to 700 nm": 25, "700 to 1350 nm": 2.2}, "mean_interband_ε2_from_800_to_2500_nm": 46}, "ground_state": {"method": "r²SCAN", "program": "dft", "energy_above_hull_meV_per_atom": 40, "magnetic_order": "none"}, "notes_on_the_results": {"notes": ["The free electrons' plasma energy is 5.87 eV (6.0 across c and 5.6 along c). The mean ε₁ first rises through zero at 6.12 eV, but with an ε₂ of 4.2 that is too damped to count as a plasmon. With such a loss a zero counts only if its width is under a fifth of its energy, and this one's width is more than that energy. The mean ε has no plasmon up to 23 eV.", "Up to 8 eV, the mean ε₂ of the transitions between bands has a local peak of 8.7 at 2.8 eV. It is already over 1 at 0.3 eV, the lowest energy that is looked at, so no onset is given.", "At 633 nm, depending on the polarisation, it reflects 82% across c and 74% along c, a contrast of 9 points by the unrounded values.", "The absorption of a small sphere of it in water has no strong, clear peak between 0.5 and 5 eV, but rises to 86 μm² per μm³ by 5 eV. The sphere's plasmon needs ε₁ near −3.5 and a small ε₂.", "From 6.07 eV to 6.17 eV, ε₁ is negative for one polarisation and positive for another, and that is the widest of several such stretches. But to count as hyperbolic it has to be larger in size than ε₂ in both, and no such range is 0.05 eV wide. Within that stretch it comes nearest at 6.14 eV, where ε is 0.05 + 4.2i across c and −0.05 + 4.1i along c."]}, "run_times": {"this_property": ["r²SCAN single point with independent-particle optics (16 atoms, 256 k-points, 128-point k-mesh for the optics, 240 bands, k·p interpolation between the k-points): 2.4 min on 4 vCPUs (Intel Xeon)."]}}